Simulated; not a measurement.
{"formula": "ReB4", "space_group": "P6_3/mmc", "property": "relaxed structure and ground state", "method": {"name": "PBE0", "program": "dft", "in_general": "The crystal is relaxed with density functional theory in a plane-wave PAW code, using PBE0, a hybrid functional with a quarter of exact exchange, with spin. DFT starts from a learned potential's guess (PET-MAD or PET-OMat) where that lies near the starting structure, and from the starting structure too where the guess goes far. A few collinear magnetic orders are tried wherever a moment survives, and the relaxation keeps the starting symmetry unless such an order lowers it. All this is at 0 K, for perfectly ordered crystals, without zero-point energy, spin–orbit coupling, a Hubbard U or long-range dispersion forces. Here r²SCAN relaxes each crystal first and searches its magnetic orders. PBE0 then relaxes it again on a coarser k-mesh, and its energy is corrected to the usual mesh by the change that r²SCAN shows between the two. In HSE06, where we tested it, that leaves an error of about 2 meV per atom in an insulator, and up to 20 in a metal. Where both functionals give a crystal no moments and a gap of over 0.15 eV, and r²SCAN shows that the coarser mesh displaces its structure, that is corrected in the same way."}, "notes": ["PBE0 began from r²SCAN's result, and ran on a coarser k-mesh. Its energy is corrected to the usual mesh by the change that r²SCAN shows between the two, which in a metal leaves it uncertain by 5 to 20 meV per atom."], "structure": {"cell": {"a": 2.912, "c": 10.772}, "sites": [["Re", "2c", "1/3", "2/3", 0.25], ["B", "4f", "1/3", "2/3", 0.0417], ["B", "4f", "1/3", "2/3", 0.6157]], "relaxed_in": "PBE0", "starting_structure": "a guess, made by putting its elements into the structure of WB4 from the Open Quantum Materials Database", "before_relaxation": {"space_group": "P6_3/mmc", "cell": {"a": 2.951, "c": 10.999}, "sites": [["Re", "2c", "1/3", "2/3", 0.25], ["B", "4f", "1/3", "2/3", 0.0454], ["B", "4f", "1/3", "2/3", 0.6109]]}}, "values": {"volume_Å3_per_atom": 7.91, "density_g_per_cm3": 9.63, "formation_energy_eV_per_atom": -0.219, "band_gap_eV": 0.0, "magnetic_order": "none"}, "notes_on_the_results": {"notes": ["Relaxed ReB₄: space group P6_3/mmc, 10 atoms in the primitive cell, 7.91 Å³ per atom, 9.63 g/cm³", "Neighbours: Re has 8 B (6 at 2.22 and 2 at 2.24 Å) and 6 Re at 2.91 Å. B1 has 7 B (1 at 1.70, 3 at 1.86 and 3 at 1.91 Å) and 1 Re at 2.24 Å. B2 has 4 B (1 at 1.70 and 3 at 1.86 Å) and 3 Re at 2.22 Å.", "Formation energy: −0.219 eV per atom, from hcp Re (space group P6_3/mmc) and α-rhombohedral B (space group R-3m).", "Magnetism: no moments. No lower state with moments came from a search in r²SCAN, or from a start with high spins in PBE0.", "r²SCAN had relaxed the crystal to 8.01 Å³ per atom.", "Band gap (PBE0): none, so it is a metal."]}, "run_times": {"this_calculation": ["The learned potential PET-MAD, first guess at the structure, which DFT may not use (10 atoms): 10 s on 4 vCPUs (AMD EPYC).", "r²SCAN single point, 6 runs (10 atoms): from 4 s (243 k-points) to 10 s (576 k-points, spin-polarised, light settings) on 4 vCPUs (AMD EPYC), summing to 41 s.", "r²SCAN relaxation (10 atoms, 676 k-points, 6 steps): 6 s on 4 vCPUs (AMD EPYC).", "r²SCAN relaxation (10 atoms, 1,445 k-points, 5 steps): 6 s on 16 vCPUs (AMD EPYC).", "PBE0 single point, 3 runs (10 atoms, 243 k-points): from 18 s to 52 s (spin-polarised) on 16 vCPUs, summing to 1.9 min.", "PBE0 relaxation (10 atoms, 243 k-points, 5 steps): 47 s on 16 vCPUs (AMD EPYC).", "Together these used 48 vCPU-minutes."]}}